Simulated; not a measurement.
{"material": "amorphous B₃₆N₂₇H₂₁Si₁₆ at 2.786 g/cm³", "family": "covalent amorphous films", "design": {"base": "B", "second": "N", "second_percent": 27, "third": "Si", "third_percent": 16, "fourth": "H", "fourth_percent": 21, "packing": 105}, "nominal_atomic_percent": {"B": 36.0, "H": 21.0, "N": 27.0, "Si": 16.0}, "method": "One cell of this glass, which learned potentials quenched from the melt and DFT then relaxed. One cell's values scatter about the glass's. Springs hindered gas molecules from forming while it was hot, and where there is Si they also hinder any O from bonding to C or H. The density is an input. So fast a quench leaves far more dangling bonds than a real film has, and the composition may really crystallise or unmix. VASP then calculated the cells in r²SCAN+rVV10 at one k-point, without spin. A cell counts as relaxed if no force is over 0.15 eV/Å. A learned potential proposes how the ions follow a strain or a field, and directions in which it slides are pinned. That can leave one cell's modulus a fifth too high. The moduli are Voigt's averages, an upper bound. Neighbours are counted within 0.4 Å of the sum of their covalent radii but not across four-membered rings, and their means are over the atoms other than hydrogen. The mean bond length averages each kind of bond's median, and leaves out bonds to hydrogen. The formation energy is from the elements' crystals and molecules, whose runs had their own cutoff and k-meshes, with no correction. The electrons' responses are plain r²SCAN's. The spectrum is of independent electrons on a finer mesh, with the empty bands raised by HSE06's shift. The index is at 633 nm, from ε∞ in a finite field, with that spectrum's dispersion. A defect's absorption can pull a cell's index below √ε∞.", "check_against_measurements": {"summary": "Against measurements on deposited films, at their measured densities, this method's mean error, and its root-mean-square error in a change, were: Young's modulus 15% high and 31% (9 cases, and 4 with no value); index 31% high and 76% (10 cases, and 7 with no value); dielectric constant κ 4% low and 23% (13 cases, and 1 with no value). Over amorphous materials of all sorts, they were 1% high and 2% for 50 bond lengths, and 1% high and 13% for 53 coordination numbers. The index did no better than predicting no change. No formation energy or thermal conductivity was compared.", "properties": {"Young's modulus": {"bar": "missed, with an error in a change of 31%, against a bar of 22% and 143% for predicting no change", "least_change_taken_as_resolved": "37%"}, "dielectric constant κ": {"bar": "missed, with an error in a change of 23%, against a bar of 15% and 40% for predicting no change", "least_change_taken_as_resolved": "27%"}, "mean bond length": {"bar": "missed, with an error in a change of 2.7% among films, against a bar of 2% and 22% for predicting no change", "least_change_taken_as_resolved": "4%"}, "mean coordination number": {"bar": "missed, with an error in a change of 13% (15% among films), against a bar of 10% and 69% for predicting no change", "least_change_taken_as_resolved": "17%"}}, "failed": {"refractive index": "an error in a change of 76%, against a bar of 3.5% and 18% for predicting no change"}}, "atoms_in_the_cell": {"B": 43, "H": 25, "N": 32, "Si": 19}, "density_g_per_cm3": 2.786, "youngs_modulus_gpa": 299.377, "mean_coordination": 4.362, "mean_bond_length_angstrom": 1.738, "formation_energy_ev_per_atom": -0.326, "pressure_gpa": 13.79, "bulk_modulus_gpa": 203.449, "shear_modulus_gpa": 119.298, "hse06_gap_between_levels_at_gamma_ev": 1.565, "failures": ["It gave no response to a field. Its ε∞ was very uneven or far too large, as a level in the gap can make it, and is left out."], "structure_from_the_learned_potential": {"cubic_cell_side_angstrom": 9.573, "positions_angstrom": {"B": [[4.225, 6.042, 3.8], [1.114, 6.756, 5.439], [3.559, 2.274, 3.94], [7.429, 2.506, 4.077], [9.08, 9.366, 0.695], [8.87, 4.074, 8.087], [7.331, 1.529, 6.877], [4.757, 5.111, 5.2], [4.764, 3.033, 7.222], [3.45, 1.084, 7.63], [6.154, 4.145, 2.52], [3.444, 1.064, 9.481], [6.981, 7.062, 7.1], [7.115, 4.555, 0.86], [0.208, 2.158, 9.445], [6.214, 5.169, 9.024], [3.963, 3.948, 6.084], [4.531, 2.286, 5.514], [2.293, 5.496, 7.21], [6.159, 2.351, 8.024], [1.5, 4.248, 9.374], [3.525, 2.662, 0.547], [6.9, 6.296, 0.741], [9.099, 5.692, 7.608], [3.873, 3.959, 8.693], [0.437, 7.549, 7.661], [9.222, 8.62, 5.453], [8.337, 5.598, 1.493], [7.234, 3.807, 8.743], [4.251, 2.273, 8.583], [7.656, 3.168, 7.168], [6.585, 0.682, 8.303], [2.866, 7.812, 4.191], [1.725, 7.959, 0.105], [8.821, 4.915, 3.194], [3.677, 0.891, 3.035], [6.478, 6.866, 8.702], [5.943, 5.257, 3.96], [7.289, 4.134, 3.846], [5.677, 7.568, 0.837], [1.324, 8.65, 2.44], [2.839, 6.796, 1.929], [7.861, 3.913, 2.185]], "H": [[6.946, 6.924, 3.13], [1.988, 0.909, 4.693], [1.598, 5.847, 4.742], [2.635, 0.765, 2.418], [0.044, 7.384, 3.791], [4.763, 2.874, 4.44], [5.432, 3.21, 2.609], [3.803, 9.548, 3.772], [9.382, 5.732, 1.015], [6.616, 2.767, 9.227], [7.011, 0.752, 9.408], [2.79, 4.377, 1.352], [4.373, 2.877, 1.335], [5.942, 1.601, 1.257], [8.965, 2.607, 0.611], [3.55, 1.582, 5.364], [7.202, 3.668, 6.091], [0.812, 5.062, 0.269], [8.758, 3.764, 6.839], [1.22, 1.888, 0.475], [4.995, 6.031, 5.925], [8.532, 6.138, 2.664], [3.551, 5.451, 4.691], [8.031, 7.959, 2.698], [4.062, 0.039, 0.25]], "N": [[6.108, 7.94, 6.436], [2.662, 3.324, 3.733], [4.757, 5.019, 9.418], [0.565, 3.29, 8.461], [0.653, 4.576, 3.25], [2.194, 7.621, 2.892], [6.681, 6.657, 4.08], [9.214, 0.268, 4.755], [5.133, 7.573, 8.995], [2.708, 7.054, 0.524], [5.766, 8.715, 1.638], [2.454, 4.205, 6.274], [7.747, 5.931, 6.55], [0.563, 1.909, 2.743], [4.259, 7.484, 4.199], [0.902, 8.708, 1.05], [2.054, 7.981, 5.383], [6.402, 9.415, 4.154], [9.36, 7.248, 4.772], [8.207, 0.511, 1.708], [0.476, 2.962, 5.571], [2.032, 1.374, 7.281], [1.655, 8.406, 8.222], [2.289, 3.55, 0.979], [2.609, 4.817, 8.549], [3.96, 9.402, 7.075], [9.277, 6.767, 8.645], [9.45, 0.716, 8.994], [3.722, 5.79, 2.41], [9.098, 8.499, 6.858], [0.896, 6.236, 6.857], [3.365, 6.588, 7.243]], "Si": [[8.442, 0.23, 7.708], [5.141, 5.435, 1.55], [5.419, 8.856, 7.736], [1.622, 0.546, 8.748], [6.283, 1.343, 5.05], [8.753, 1.864, 5.253], [1.503, 4.12, 4.723], [3.716, 6.347, 8.874], [5.735, 7.995, 4.777], [7.145, 9.126, 2.617], [8.083, 5.939, 4.828], [4.864, 0.667, 1.578], [6.25, 4.673, 7.009], [1.424, 2.883, 6.969], [8.455, 2.037, 2.445], [1.009, 0.534, 3.684], [8.202, 7.609, 0.021], [2.835, 8.148, 6.877], [1.482, 3.264, 2.502]]}}, "structure_relaxed_by_dft": {"cubic_cell_side_angstrom": 9.573, "positions_angstrom": {"B": [[4.115, 5.958, 3.911], [1.052, 6.779, 5.437], [3.588, 2.237, 3.994], [7.519, 2.456, 4.1], [9.085, 9.341, 0.703], [8.827, 4.059, 8.053], [7.239, 1.58, 6.846], [5.007, 5.088, 5.497], [4.625, 2.854, 7.202], [3.491, 1.131, 7.585], [6.195, 4.09, 2.548], [3.452, 1.035, 9.521], [7.382, 7.385, 7.045], [7.207, 4.472, 0.807], [0.182, 2.13, 9.42], [6.234, 5.243, 8.942], [3.98, 4.018, 6.201], [4.536, 2.246, 5.52], [2.268, 5.532, 7.2], [6.049, 2.369, 8.08], [1.472, 4.239, 9.376], [3.51, 2.637, 0.572], [6.847, 6.26, 0.736], [9.11, 5.669, 7.584], [3.865, 3.944, 8.585], [0.417, 7.518, 7.697], [9.099, 8.6, 5.474], [8.316, 5.654, 1.484], [7.203, 3.843, 8.754], [4.304, 2.228, 8.642], [7.51, 3.216, 7.139], [6.593, 0.69, 8.31], [2.868, 7.78, 4.192], [1.718, 7.954, 0.093], [8.89, 4.898, 3.177], [3.705, 0.848, 3.093], [6.574, 6.913, 8.643], [6.021, 5.182, 4.106], [7.352, 4.082, 3.879], [5.77, 7.682, 0.711], [1.354, 8.616, 2.443], [2.922, 6.81, 1.91], [7.904, 3.879, 2.212]], "H": [[6.835, 6.876, 3.06], [2.028, 0.881, 4.739], [1.408, 5.851, 4.727], [2.665, 0.722, 2.454], [0.029, 7.501, 3.798], [4.682, 2.992, 4.534], [5.56, 3.092, 2.609], [3.829, 9.501, 3.828], [9.384, 5.738, 1.011], [6.451, 2.802, 9.244], [6.952, 0.758, 9.444], [2.758, 4.373, 1.325], [4.37, 2.925, 1.335], [5.937, 1.629, 1.259], [8.976, 2.569, 0.624], [3.495, 1.612, 5.308], [7.084, 3.689, 6.081], [0.813, 5.059, 0.314], [8.705, 3.74, 6.829], [1.228, 1.849, 0.425], [4.702, 6.132, 5.943], [8.547, 6.128, 2.69], [3.139, 5.512, 4.42], [8.012, 7.939, 2.713], [4.119, 0.025, 0.208]], "N": [[6.178, 7.97, 6.413], [2.687, 3.271, 3.723], [4.773, 5.005, 9.319], [0.519, 3.287, 8.468], [0.723, 4.552, 3.212], [2.217, 7.584, 2.879], [6.654, 6.63, 4.032], [9.324, 0.252, 4.878], [5.18, 7.595, 8.933], [2.75, 7.093, 0.51], [5.786, 8.734, 1.602], [2.461, 4.251, 6.257], [7.86, 5.995, 6.512], [0.608, 1.843, 2.747], [4.251, 7.442, 4.251], [0.918, 8.704, 1.055], [2.027, 7.951, 5.367], [6.408, 9.4, 4.144], [9.308, 7.305, 4.757], [8.229, 0.501, 1.715], [0.499, 2.975, 5.586], [2.051, 1.422, 7.341], [1.597, 8.421, 8.194], [2.273, 3.529, 0.96], [2.58, 4.808, 8.544], [3.949, 9.406, 7.036], [9.316, 6.713, 8.678], [9.432, 0.672, 8.971], [3.863, 5.844, 2.367], [8.758, 8.35, 6.899], [0.878, 6.254, 6.848], [3.337, 6.619, 7.257]], "Si": [[8.385, 0.304, 7.666], [5.166, 5.284, 1.489], [5.444, 8.876, 7.669], [1.622, 0.572, 8.794], [6.285, 1.342, 5.041], [8.777, 1.825, 5.393], [1.554, 4.116, 4.701], [3.723, 6.358, 8.86], [5.729, 7.964, 4.783], [7.154, 9.123, 2.614], [8.106, 5.959, 4.752], [4.852, 0.691, 1.585], [6.414, 5.0, 6.902], [1.434, 2.924, 6.984], [8.503, 2.017, 2.457], [1.06, 0.502, 3.719], [8.294, 7.496, 0.16], [2.807, 8.167, 6.859], [1.515, 3.203, 2.504]]}}, "run_times": ["melt and quenches on learned NEPs in LAMMPS, and an anneal on PET-MAD-S 1.6, 6 runs (114 to 119 atoms): 7,794 to 8,301 s each on 4 vCPUs (AMD EPYC).", "r²SCAN+rVV10 relaxation in VASP, 6 runs (114 to 119 atoms): 388 to 730 s each on 16 vCPUs (AMD EPYC).", "r²SCAN response to a field in VASP, 4 runs (117 to 119 atoms): 384 to 1,003 s each on 16 vCPUs (AMD EPYC, Intel Xeon).", "r²SCAN+rVV10 force constants in VASP, 4 runs (117 to 119 atoms): 453 to 868 s each on 16 vCPUs (AMD EPYC, Intel Xeon).", "r²SCAN+rVV10 elastic constants in VASP, 6 runs (114 to 119 atoms): 597 to 1,125 s each on 16 vCPUs (AMD EPYC, Intel Xeon).", "HSE06 levels in VASP, 4 runs (117 to 119 atoms): 66 to 120 s each on 16 vCPUs (AMD EPYC, Intel Xeon).", "r²SCAN optical spectrum in VASP, 4 runs (117 to 119 atoms): 186 to 305 s each on 16 vCPUs (AMD EPYC, Intel Xeon)."]}